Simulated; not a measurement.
{"series": "XPS lines: the O vacancy in a stack of SiO₂ on Si(001), by its depth at interface 2, Si(001) under SiO₂", "what_changes": "its depth. The atom with the hole differs too, as each member says", "about": "These values are gathered from the members' own records, and the series may have further members that aren't given here. A pair of members is compared in the methods that have both. The methods disagree on it if two put it in opposite orders, each by more than any stated margin, and it's otherwise too close to tell if one is within that margin. Signs are counted likewise. A percentage is null where the mean size is within the margin. Agreement between methods doesn't show that they're right.", "quantities": [{"quantity": "the change that the defect makes in an atom's O 1s binding energy, in eV, with the defect in charge 0", "methods_and_checks": ["XPS binding energies by ΔSCF in VASP 6.6.1, with plane waves to 420 eV and PAW potentials, in the screened hybrid HSE06, the meta-GGA r²SCAN and the GGA PBEsol, each self-consistent. A binding energy is the total energy with one core electron taken from one atom, less the ground state's, with the atoms held. The valence electrons relax about the hole. The hole is spherical and has no spin, and the other core electrons are frozen, so there are no multiplets, spin–orbit splittings, satellites or widths. The structures were relaxed beforehand in our DFT code's HSE06. The runs have the one k-point (¼, ¼, ¼). The electron leaves the cell, and the hole's periodic images are removed by this study's own solution of Komsa and Pasquarello's model, with the layers' calculated optical permittivities. That leaves a lone hole at its nearest interface, with the thick layer on each side going on for ever, and with any layer of under 8.5 Å between them as it is. No layer has free carriers. The defect has the lowest form that a search found near its site, from starts that were built by rule or proposed by learned potentials. It's named as it was built, and its bonds show what it became. Only a few of the added and near atoms have a hole. Most near ones were picked for a bond to an added atom or for the largest change of their potential in our DFT code, so they aren't typical. Each charge has the spin that a search for lower electronic states found in our DFT code, and keeps it with the hole. Of the charges that stayed at the defect, those given are up to three that HSE06 has lowest as the Fermi level crosses the gap of Si, with the one at its top, and the neutral one of a bare O vacancy. None under −4 was tried, and those over +4 only for some impurities and added protons. The defect's own images are removed by that model too, with static permittivities, and its cell is lined up with the clean stack at the far atoms. Each binding energy is calculated as a difference from the same line in a gas, and put on an absolute scale by the measured O 1s at 539.9 eV in H₂O (as given in Huang, J. Chem. Theory Comput., 20, 7990, 2024). A shift uses no measured value. The valence edge of Si is its bulk's, at the layer's middle in the clean stack, in each functional's own bands, and a crystal's includes spin–orbit coupling. Its distance from this cell's last filled level is our DFT code's, with r²SCAN's for PBEsol. A measurement from the Fermi level is higher by that level's height over the edge. Against measurements, this study's HSE06 values (r²SCAN's at metals) were off on average by 0.32 eV (28.4%) in 55 shifts of atoms at interfaces or defects (with the right sign in 50 of the 51 of 0.3 eV or more), 0.33 eV (12.1%) in 16 shifts between layers (with the right sign in 16 of the 16 of 0.3 eV or more) and 0.42 eV (42% of a typical shift of 1 eV) in 38 lines counted from another element's or from a metal's Fermi level. Our marks are 25% with nine right signs in ten for each of the first two groups, and 0.5 eV for the third. By those, the first misses. Without GeO₂'s values, whose miss led us to change Ge's PAW file, the first group was 0.29 eV (26.6%) off, and the first misses. 49 more measured values have no calculated one. A measured peak's assignment to a bonding is itself often inferred, and some were measured on another shell, as Ga's and Ge's 3d. Of the shifts in the first two groups, O's 12 were 0.50 eV (32.1%) off. As a test of the frozen core, HSE06's shifts between gas molecules were set against all-electron ΔSCF in PySCF: O 1s was, on average over 15 shifts, 0.02 eV (1%) off. Each value is one atom's, in one small model, and atoms of one bonding differ by a few tenths of an eV in a glass. The core is frozen but for the hole."], "members": [{"member": "a vacancy of O (built at O246), 5.3 Å into the amorphous SiO₂ from interface 2: O233, 2.7 Å from the defect's centre, with bonds to two Si", "HSE06": -0.33, "r²SCAN": -0.33, "PBEsol": -0.3}, {"member": "a vacancy of O (built at O228), 3.9 Å into the amorphous SiO₂ from interface 2: O187, 3.9 Å from the defect's centre, with bonds to two Si", "HSE06": -0.1, "r²SCAN": -0.1, "PBEsol": -0.09}, {"member": "a vacancy of O (built at O242), 3.1 Å into the amorphous SiO₂ from interface 2: O249, 2.7 Å from the defect's centre, with bonds to two Si", "HSE06": -0.37, "r²SCAN": -0.37, "PBEsol": -0.35}, {"member": "a vacancy of O (built at O235), 1.4 Å into the amorphous SiO₂ from interface 2: O135, 2.4 Å from the defect's centre, with bonds to two Si", "HSE06": 0.09, "r²SCAN": 0.08, "PBEsol": 0.06}, {"member": "a vacancy of O (built at O217), 0.5 Å into the amorphous SiO₂ from interface 2: O188, 2.5 Å from the defect's centre, with bonds to two Si", "HSE06": -0.23, "r²SCAN": -0.22, "PBEsol": -0.22}, {"member": "a vacancy of O (built at O257), 0.3 Å into the Si from interface 2: O234, 2.1 Å from the defect's centre, with bonds to two Si", "HSE06": -0.13, "r²SCAN": -0.13, "PBEsol": -0.12}], "agreement": {"margin": 0.1, "all methods": {"on_each_member's_sign": {"agree": 4, "disagree": 0, "too_close_to_tell": 2}, "on_each_pair's_order": {"agree": 11, "disagree": 0, "too_close_to_tell": 4}}, "r²SCAN against HSE06": {"on_each_member's_sign": {"agree": 4, "disagree": 0, "too_close_to_tell": 2}, "on_each_pair's_order": {"agree": 11, "disagree": 0, "too_close_to_tell": 4}, "mean_difference": 0.0, "mean_absolute_difference_as_percent_of_the_mean_size": 1.6, "mean_absolute_difference_in_changes_between_members_as_percent_of_their_mean_size": 3.2}, "PBEsol against HSE06": {"on_each_member's_sign": {"agree": 4, "disagree": 0, "too_close_to_tell": 2}, "on_each_pair's_order": {"agree": 11, "disagree": 0, "too_close_to_tell": 4}, "mean_difference": 0.00833, "mean_absolute_difference_as_percent_of_the_mean_size": 8.8, "mean_absolute_difference_in_changes_between_members_as_percent_of_their_mean_size": 10.7}}}, {"quantity": "the change that the defect makes in an atom's Si 2p binding energy, in eV, with the defect in charge 0", "methods_and_checks": ["XPS binding energies by ΔSCF in VASP 6.6.1, with plane waves to 420 eV and PAW potentials, in the screened hybrid HSE06, the meta-GGA r²SCAN and the GGA PBEsol, each self-consistent. A binding energy is the total energy with one core electron taken from one atom, less the ground state's, with the atoms held. The valence electrons relax about the hole. The hole is spherical and has no spin, and the other core electrons are frozen, so there are no multiplets, spin–orbit splittings, satellites or widths. The structures were relaxed beforehand in our DFT code's HSE06. The runs have the one k-point (¼, ¼, ¼). The electron leaves the cell, and the hole's periodic images are removed by this study's own solution of Komsa and Pasquarello's model, with the layers' calculated optical permittivities. That leaves a lone hole at its nearest interface, with the thick layer on each side going on for ever, and with any layer of under 8.5 Å between them as it is. No layer has free carriers. The defect has the lowest form that a search found near its site, from starts that were built by rule or proposed by learned potentials. It's named as it was built, and its bonds show what it became. Only a few of the added and near atoms have a hole. Most near ones were picked for a bond to an added atom or for the largest change of their potential in our DFT code, so they aren't typical. Each charge has the spin that a search for lower electronic states found in our DFT code, and keeps it with the hole. Of the charges that stayed at the defect, those given are up to three that HSE06 has lowest as the Fermi level crosses the gap of Si, with the one at its top, and the neutral one of a bare O vacancy. None under −4 was tried, and those over +4 only for some impurities and added protons. The defect's own images are removed by that model too, with static permittivities, and its cell is lined up with the clean stack at the far atoms. Each binding energy is calculated as a difference from the same line in a gas, and put on an absolute scale by the measured Si 2p at 107.3 eV in SiH₄ (as given in Ozaki, arXiv:1607.05544, 2016). A shift uses no measured value. The valence edge of Si is its bulk's, at the layer's middle in the clean stack, in each functional's own bands, and a crystal's includes spin–orbit coupling. Its distance from this cell's last filled level is our DFT code's, with r²SCAN's for PBEsol. A measurement from the Fermi level is higher by that level's height over the edge. Against measurements, this study's HSE06 values (r²SCAN's at metals) were off on average by 0.32 eV (28.4%) in 55 shifts of atoms at interfaces or defects (with the right sign in 50 of the 51 of 0.3 eV or more), 0.33 eV (12.1%) in 16 shifts between layers (with the right sign in 16 of the 16 of 0.3 eV or more) and 0.42 eV (42% of a typical shift of 1 eV) in 38 lines counted from another element's or from a metal's Fermi level. Our marks are 25% with nine right signs in ten for each of the first two groups, and 0.5 eV for the third. By those, the first misses. Without GeO₂'s values, whose miss led us to change Ge's PAW file, the first group was 0.29 eV (26.6%) off, and the first misses. 49 more measured values have no calculated one. A measured peak's assignment to a bonding is itself often inferred, and some were measured on another shell, as Ga's and Ge's 3d. Of the shifts in the first two groups, Si's 36 were 0.20 eV (10.8%) off. As a test of the frozen core, HSE06's shifts between gas molecules were set against all-electron ΔSCF in PySCF: Si 2p was, on average over 5 shifts, 0.26 eV (12%) too large. Each value is one atom's, in one small model, and atoms of one bonding differ by a few tenths of an eV in a glass. The core is frozen but for the hole."], "members": [{"member": "a vacancy of O (built at O246), 5.3 Å into the amorphous SiO₂ from interface 2: Si168, 1.4 Å from the defect's centre, with bonds to three O and one Si", "HSE06": -0.69, "r²SCAN": -0.75, "PBEsol": -0.65}, {"member": "a vacancy of O (built at O246), 5.3 Å into the amorphous SiO₂ from interface 2: Si175, 1.4 Å from the defect's centre, with bonds to three O and one Si", "HSE06": -0.73, "r²SCAN": -0.78, "PBEsol": -0.68}, {"member": "a vacancy of O (built at O228), 3.9 Å into the amorphous SiO₂ from interface 2: Si160, 1.2 Å from the defect's centre, with bonds to three O and one Si", "HSE06": -0.44, "r²SCAN": -0.49, "PBEsol": -0.41}, {"member": "a vacancy of O (built at O228), 3.9 Å into the amorphous SiO₂ from interface 2: Si175, 1.2 Å from the defect's centre, with bonds to three O and one Si", "HSE06": -0.59, "r²SCAN": -0.65, "PBEsol": -0.57}, {"member": "a vacancy of O (built at O242), 3.1 Å into the amorphous SiO₂ from interface 2: Si147, 1.4 Å from the defect's centre, with bonds to three O and one Si", "HSE06": -0.7, "r²SCAN": -0.75, "PBEsol": -0.66}, {"member": "a vacancy of O (built at O242), 3.1 Å into the amorphous SiO₂ from interface 2: Si171, 1.4 Å from the defect's centre, with bonds to three O and one Si", "HSE06": -0.62, "r²SCAN": -0.68, "PBEsol": -0.58}, {"member": "a vacancy of O (built at O235), 1.4 Å into the amorphous SiO₂ from interface 2: Si160, 1.3 Å from the defect's centre, with bonds to three O and one Si", "HSE06": -0.85, "r²SCAN": -0.9, "PBEsol": -0.82}, {"member": "a vacancy of O (built at O235), 1.4 Å into the amorphous SiO₂ from interface 2: Si8, 1.4 Å from the defect's centre, with bonds to two O and two Si", "HSE06": -0.41, "r²SCAN": -0.45, "PBEsol": -0.38}, {"member": "a vacancy of O (built at O217), 0.5 Å into the amorphous SiO₂ from interface 2: Si174, 1.3 Å from the defect's centre, with bonds to three O and one Si", "HSE06": -0.86, "r²SCAN": -0.91, "PBEsol": -0.83}, {"member": "a vacancy of O (built at O217), 0.5 Å into the amorphous SiO₂ from interface 2: Si4, 1.4 Å from the defect's centre, with bonds to three Si and one O", "HSE06": -0.5, "r²SCAN": -0.55, "PBEsol": -0.46}, {"member": "a vacancy of O (built at O257), 0.3 Å into the Si from interface 2: Si3, 1.3 Å from the defect's centre, with bonds to three Si and one O", "HSE06": -0.69, "r²SCAN": -0.73, "PBEsol": -0.64}, {"member": "a vacancy of O (built at O257), 0.3 Å into the Si from interface 2: Si4, 1.4 Å from the defect's centre, with bonds to three Si and one O", "HSE06": -0.67, "r²SCAN": -0.72, "PBEsol": -0.64}], "agreement": {"margin": 0.1, "all methods": {"on_each_member's_sign": {"agree": 12, "disagree": 0}, "on_each_pair's_order": {"agree": 41, "disagree": 0, "too_close_to_tell": 25}}, "r²SCAN against HSE06": {"on_each_member's_sign": {"agree": 12, "disagree": 0}, "on_each_pair's_order": {"agree": 41, "disagree": 0, "too_close_to_tell": 25}, "mean_difference": -0.0508, "mean_absolute_difference_as_percent_of_the_mean_size": 7.9, "mean_absolute_difference_in_changes_between_members_as_percent_of_their_mean_size": 4.3}, "PBEsol against HSE06": {"on_each_member's_sign": {"agree": 12, "disagree": 0}, "on_each_pair's_order": {"agree": 41, "disagree": 0, "too_close_to_tell": 25}, "mean_difference": 0.0358, "mean_absolute_difference_as_percent_of_the_mean_size": 5.5, "mean_absolute_difference_in_changes_between_members_as_percent_of_their_mean_size": 6.1}}}]}